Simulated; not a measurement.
{"formula": "Rb2ZrF6", "space_group": "P-3m1", "property": "the electronic and static permittivities, Born charges and optical vibrations at Γ", "method": {"name": "the dielectric response, starting from the crystal as relaxed in PBE+D3", "program": "our DFT code", "run_in": "PBE+D3", "as_run": ["Our DFT code calculated the response to a field and the vibrations at Γ by perturbation theory in PBE+D3, for the relaxed crystal."], "by_quantity": ["birefringence: PBE+D3, of the electrons alone, at long wavelengths; in size", "refractive index: PBE+D3, of the electrons alone, at long wavelengths"], "in_general": "Perturbation theory gives the electronic permittivity and, except in most magnets, the Born charges. Where it can't take the ground state's functional, another stands in. Harmonic vibrations give the ions' part. Against measurements, r²SCAN's electronic permittivity was typically 5% off (HSE06's 2%), at worst 31% high or 66% low, and the top frequency 3%. Across 120 crystals, r²SCAN's static permittivity was typically 4% off below 20, and 21% above. Our DFT code gives the electrons' response and force constants. A repeat uses VASP. Our own scripts take slopes where runs give only forces or Berry phases, impose symmetry and sum rules, find the modes, and apply Gonze and Lee's formulas."}, "notes": ["Our DFT code calculated the response to a field and the vibrations at Γ by perturbation theory in PBE+D3, for the relaxed crystal."], "structure": {"cell": {"a": 6.181, "c": 4.844}, "sites": [["Rb", "2d", "1/3", "2/3", 0.3066], ["Zr", "1a", 0, 0, 0], ["F", "6i", 0.1583, 0.8417, 0.7711]], "relaxed_in": "PBE+D3", "starting_structure": "a measured one from the Crystallography Open Database"}, "values": {"electronic_permittivity": 2.2, "static_permittivity": 8.8, "refractive_index": 1.483, "birefringence": 0.018, "lowest_optical_vibration_at_Γ_in_cm⁻¹": 24, "highest_vibration_at_Γ_without_the_longitudinal_shift_in_cm⁻¹": 560, "highest_vibration_at_Γ_with_the_longitudinal_shift_in_cm⁻¹": 562}, "notes_on_the_results": {"notes": ["Electronic permittivity ε∞, with the ions held: 2.22 in the plane of a and b and 2.16 along c, with a mean of 2.20. Well below the gap and above the vibrations, the mean gives a refractive index of 1.483, and the birefringence is 0.018, with the lower index for a field along c.", "Born charges in e, as means over directions: Rb +1.28, Zr +4.27, F −1.14 (principal values −1.86, −0.80 and −0.76).", "Static permittivity, with the ions free and the cell held: 8.76 in the plane of a and b and 8.77 along c, with a mean of 8.77. Of the 6.57 that the ions add to the mean, 3.50 comes from the vibration at 81 cm⁻¹ (kinetic energy 53% Rb, 35% F and 12% Zr) and 1.53 from that at 75 cm⁻¹ (54% Rb, 29% F and 16% Zr). The polar vibrations' mean frequency, weighted by what each adds and taken over inverse squares, is 88 cm⁻¹.", "Optical vibrations at Γ, without the longitudinal shift, in cm⁻¹: 24, 67, 69 (×2), 75*, 80 (×2), 81* (×2), 138* (×2), 142, 165*, 212* (×2), 226 (×2), 244, 445 (×2), 473*, 481* (×2), 560. Those marked * are infrared-active. The lowest one's kinetic energy is 100% F, and the highest one's 100% F. With the field that a long polar wave brings, the highest frequency in any direction is 562 cm⁻¹, and that vibration's kinetic energy is 68% F and 32% Zr."]}, "run_times": {"this_calculation": ["Our DFT code, PBE+D3 DFPT Γ-point phonons, permittivity and Born charges with their ground state (9 atoms, 80 k-points): 55 s on 4 vCPUs (AMD EPYC)."]}}